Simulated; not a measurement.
{"material": "amorphous SiO₂/largely crystalline HfO₂ with an oxide layer of 75% Pm and 25% W", "family": "dipole layers between amorphous silica and largely crystalline hafnia", "design": {"dopant": "W", "codopant": "Pm", "share": 75}, "added_cations_1e14_per_cm2": {"Pm": 5.44, "W": 1.81}, "method": "Learned potentials made this structure. NEP89 quenched the two films, and PET-MAD relaxed them, and then, with every mass set to 25 u, melted the middle of the stack at 5000 K, held it at 3200 K for 4.5 ps, cooled it to 1400 K in 9 ps and then to 100 K, and relaxed it. r²SCAN in our DFT code at 500 eV (PAW, Γ point, dipole correction) then relaxed it for up to 12 steps, towards 0.12 eV/Å. Atoms tagged 0 stayed where the potentials put them, and those tagged 2 moved as one body. The undoped stacks' and crystalline oxides' values were calculated beforehand in our DFT code, with the same PAW files. A threshold shift is the vacuum step of a blank, which is the same stack with a layer of HfO₂, less this stack's. The learned potential is poor for open 4f shells, so it melted La in place of Pm, and only the DFT relaxation tells the two apart. There Pm is trivalent, with its 4f electrons held in the core, so their levels are left out of the gap.", "check_against_measurements": "This method missed its check: for six elements, differences between mean shifts were 0.32 V off, where 0.25 was allowed and predicting no change gives 0.44. That supports a large change's direction, and not its size. The other quantities are unchecked. No measured shift was compared for Pm. No measured shift was compared for W.", "limits": "There is no silicon channel, gate metal or fixed charge, and the layer was put at the interface by hand. The potentials have no explicit long-range electrostatics. PET-MAD's energies favour large dipoles more than r²SCAN's do, so it probably exaggerates differences between layers. The slab's free faces can set its gap. The melt's height is fixed by an assumed volume for each oxide, which the added thickness mostly repeats.", "note": "This is one small glass. Its step scatters from glass to glass by 0.6 to 1.2 V, depending on the layer, so only the mean of many is a prediction. A state's shares are as our DFT code divides it among the atoms, and another division would give other shares.", "caution": "Some of these results are doubtful; see the notes after them.", "zero_of_the_shifts": "The blank only adds HfO₂ to HfO₂, which should shift nothing, yet its vacuum step lies 0.26 ± 0.05 V from that of the stack with no layer, for an unknown cause. So the zero of these shifts is unsure by about that much, and those from the blank were mostly more negative than the measured ones.", "threshold_shift_of_all_cells_V": {"mean": -0.418, "standard_error": 0.075, "cells": 128, "mean_from_the_stack_with_no_layer": -0.153}, "r2SCAN": {"vacuum_step_hafnia_less_silica_eV": -0.647, "slab_gap_eV": 3.646, "highest_filled_state_shares": {"O": 0.95, "Si": 0.0, "Hf": 0.05, "Pm": 0.0, "W": 0.0}, "lowest_empty_state_shares": {"O": 0.38, "Si": 0.0, "Hf": 0.02, "Pm": 0.04, "W": 0.56}, "threshold_shift_V": -0.98, "largest_force_left_eV_per_angstrom": 0.119, "dopants": {"Pm": {"effective_coordination_number": 5.4, "oxygen_bond_angstrom": 2.357, "share_of_its_oxygens_on_Si": 0.32, "share_of_its_oxygens_on_Hf": 0.48}, "W": {"effective_coordination_number": 4.67, "oxygen_bond_angstrom": 1.855, "share_of_its_oxygens_on_Si": 0.1, "share_of_its_oxygens_on_Hf": 0.3}}, "Si_O_Si_bridges": 45, "oxygens_on_one_Si": 6, "O_O_bonds": 0}, "structure_from_the_learned_potentials": {"cell_angstrom": [10.5, 10.5, 30.0], "elements": "O O O Si O Si Si Si O O O O O O Si O Si Si O O O O O O Si O Si O O Si Si Si O Si O O O Si Si O O O O O O O O Si O O O Si O Si O O O O O O Si O Si O Si O Si O Si O Si O O O O O O O Hf O O O O O O Hf Hf Hf O Hf O Hf O O Hf O O O O O O O O O O Hf O O Hf O O O O Hf O Hf Hf O O O O Hf O Hf O O Hf O O O Hf Hf O O Hf Hf Hf Hf O Hf Hf O O Hf O O O Pm O Pm W O W O Pm Pm Pm Pm O O O O O O O O O", "tags": "10100011111111100111100011000101010111110011101110101110000000100111000011211211212212221111122212121121122211221111222221211221111121222221222111111111111111111111111", "positions_angstrom": [[6.668, 7.804, 11.459], [4.009, 0.845, 5.871], [1.508, 0.898, 12.13], [4.506, 9.771, 5.986], [3.148, 3.468, 6.338], [2.521, 4.906, 6.935], [3.493, 5.256, 9.895], [9.236, 2.915, 9.376], [4.836, 2.158, 14.843], [9.784, 5.161, 11.052], [9.781, 10.189, 14.899], [0.054, 7.998, 13.726], [1.926, 5.353, 10.28], [2.889, 0.028, 14.263], [5.426, 0.23, 11.151], [4.399, 2.02, 8.231], [7.486, 9.611, 6.177], [4.166, 2.409, 9.788], [6.863, 10.423, 11.818], [2.662, 1.995, 10.201], [8.796, 9.131, 12.54], [7.993, 0.663, 6.036], [10.472, 0.589, 6.421], [8.596, 8.468, 5.763], [7.712, 9.102, 11.367], [7.142, 5.613, 10.21], [9.773, 7.464, 6.319], [3.448, 8.718, 5.275], [9.188, 4.302, 8.448], [2.636, 10.325, 12.683], [3.411, 1.947, 6.934], [8.166, 4.746, 11.174], [0.634, 7.739, 5.43], [1.356, 2.187, 11.129], [2.069, 1.305, 7.592], [4.101, 10.394, 11.988], [1.166, 6.253, 12.488], [9.235, 8.906, 14.071], [0.856, 5.042, 11.457], [8.159, 3.23, 10.543], [2.666, 6.396, 6.227], [0.243, 10.16, 8.816], [8.565, 9.007, 9.966], [4.304, 3.926, 10.261], [1.277, 3.566, 12.019], [9.349, 5.873, 6.246], [5.555, 9.796, 9.862], [0.844, 7.83, 12.248], [0.295, 8.068, 10.684], [8.902, 1.745, 8.314], [5.327, 1.741, 10.672], [9.834, 4.478, 6.96], [4.461, 6.307, 10.724], [9.558, 1.052, 15.818], [0.098, 2.371, 10.111], [1.863, 9.152, 7.115], [10.144, 7.732, 7.896], [6.03, 9.548, 5.404], [9.42, 3.087, 6.155], [0.948, 4.583, 7.109], [9.185, 1.55, 6.714], [3.348, 5.159, 8.292], [6.002, 6.746, 10.348], [7.209, 9.273, 7.74], [2.166, 7.961, 6.001], [5.434, 9.802, 15.058], [10.076, 8.712, 9.311], [7.671, 4.953, 12.669], [1.078, 0.036, 7.476], [4.611, 9.432, 7.584], [5.838, 8.989, 8.538], [5.655, 7.423, 8.927], [0.652, 2.561, 19.141], [3.102, 4.334, 20.761], [1.676, 4.32, 24.673], [5.95, 2.705, 18.973], [0.576, 7.792, 21.022], [4.115, 0.81, 24.723], [9.808, 0.809, 19.376], [8.59, 2.541, 18.986], [1.711, 2.573, 22.716], [2.783, 0.842, 16.605], [1.675, 0.819, 24.669], [6.927, 7.814, 24.674], [0.566, 0.809, 21.042], [5.552, 4.314, 23.2], [0.304, 4.316, 23.197], [8.22, 6.063, 24.297], [8.326, 4.294, 20.828], [7.201, 2.57, 20.594], [8.342, 7.846, 20.799], [1.954, 6.07, 20.558], [8.09, 8.156, 14.91], [4.117, 4.312, 24.724], [5.552, 0.812, 23.201], [9.365, 0.815, 24.725], [3.376, 2.562, 18.938], [1.713, 9.564, 22.715], [5.918, 9.456, 19.012], [9.368, 4.314, 24.723], [0.644, 9.554, 19.147], [5.812, 7.856, 21.048], [9.684, 2.567, 22.907], [3.303, 6.076, 18.89], [5.842, 6.059, 19.209], [8.219, 9.562, 24.299], [9.689, 9.568, 22.91], [4.436, 2.562, 22.91], [7.218, 9.552, 20.597], [0.592, 4.328, 21.047], [6.962, 6.065, 22.714], [9.687, 6.065, 22.904], [3.112, 7.8, 20.769], [4.579, 4.349, 19.313], [8.556, 9.609, 18.931], [9.811, 4.355, 19.39], [8.218, 2.564, 24.3], [4.437, 9.561, 22.907], [6.963, 9.559, 22.716], [6.927, 4.316, 24.67], [1.677, 7.813, 24.667], [4.554, 0.832, 19.217], [1.713, 6.061, 22.711], [9.796, 7.776, 19.309], [2.222, 7.306, 16.326], [4.437, 6.062, 22.907], [0.301, 0.818, 23.2], [5.782, 0.827, 20.911], [3.108, 0.804, 20.747], [5.801, 4.263, 21.054], [2.019, 9.552, 20.622], [2.025, 2.566, 20.621], [9.369, 7.812, 24.72], [8.334, 0.805, 20.823], [0.304, 7.814, 23.195], [5.555, 7.812, 23.2], [2.968, 6.062, 24.296], [2.967, 2.564, 24.298], [4.117, 7.812, 24.724], [7.233, 6.072, 20.622], [2.968, 9.561, 24.298], [6.961, 2.563, 22.717], [6.924, 0.813, 24.67], [4.582, 7.765, 19.311], [0.597, 6.056, 19.061], [10.328, 2.31, 15.25], [2.094, 8.83, 12.379], [10.407, 6.038, 16.155], [10.046, 7.938, 17.257], [6.994, 9.518, 16.849], [4.325, 0.656, 15.513], [7.97, 1.179, 16.15], [3.689, 6.073, 16.492], [10.305, 0.701, 17.259], [1.464, 2.785, 16.884], [1.51, 9.357, 16.932], [7.412, 3.416, 16.929], [6.717, 6.272, 14.193], [7.866, 5.241, 15.712], [9.878, 4.18, 17.348], [5.246, 0.712, 17.192], [4.737, 7.508, 17.196], [4.726, 4.647, 17.206], [2.177, 4.881, 16.342], [4.4, 6.062, 14.88], [8.593, 6.059, 19.03], [3.346, 9.561, 18.905]]}, "structure_after_r2SCAN": {"cell_angstrom": [10.5, 10.5, 30.0], "elements": "O O O Si O Si Si Si O O O O O O Si O Si Si O O O O O O Si O Si O O Si Si Si O Si O O O Si Si O O O O O O O O Si O O O Si O Si O O O O O O Si O Si O Si O Si O Si O Si O O O O O O O Hf O O O O O O Hf Hf Hf O Hf O Hf O O Hf O O O O O O O O O O Hf O O Hf O O O O Hf O Hf Hf O O O O Hf O Hf O O Hf O O O Hf Hf O O Hf Hf Hf Hf O Hf Hf O O Hf O O O Pm O Pm W O W O Pm Pm Pm Pm O O O O O O O O O", "tags": "10100011111111100111100011000101010111110011101110101110000000100111000011211211212212221111122212121121122211221111222221211221111121222221222111111111111111111111111", "positions_angstrom": [[6.755, 7.799, 11.442], [4.009, 0.845, 5.871], [1.468, 0.863, 12.026], [4.506, 9.771, 5.986], [3.148, 3.468, 6.338], [2.521, 4.906, 6.935], [3.545, 5.251, 9.896], [9.235, 2.922, 9.374], [4.567, 2.336, 14.183], [9.806, 5.155, 11.05], [10.027, 10.321, 14.549], [-0.129, 7.88, 13.605], [1.982, 5.296, 10.307], [2.774, 0.014, 14.21], [5.386, 0.201, 11.166], [4.399, 2.02, 8.231], [7.486, 9.611, 6.177], [4.198, 2.427, 9.789], [6.812, 10.384, 11.852], [2.679, 2.095, 10.199], [8.962, 9.344, 12.308], [7.993, 0.663, 6.036], [10.472, 0.589, 6.421], [8.596, 8.468, 5.763], [7.736, 9.154, 11.295], [7.201, 5.631, 10.119], [9.773, 7.464, 6.319], [3.448, 8.718, 5.275], [9.188, 4.302, 8.448], [2.558, 10.295, 12.621], [3.411, 1.947, 6.934], [8.175, 4.771, 11.149], [0.634, 7.739, 5.43], [1.352, 2.201, 11.105], [2.069, 1.305, 7.592], [4.021, 10.336, 11.924], [1.186, 6.23, 12.48], [9.267, 9.07, 13.862], [0.874, 5.01, 11.458], [8.171, 3.238, 10.552], [2.666, 6.396, 6.227], [0.243, 10.16, 8.816], [8.542, 9.016, 9.875], [4.426, 3.949, 10.201], [1.264, 3.542, 12.037], [9.349, 5.873, 6.246], [5.576, 9.788, 9.864], [0.78, 7.776, 12.18], [0.27, 7.996, 10.614], [8.902, 1.745, 8.314], [5.314, 1.713, 10.69], [9.834, 4.478, 6.96], [4.504, 6.313, 10.722], [9.78, 1.283, 15.308], [0.114, 2.395, 10.07], [1.863, 9.152, 7.115], [10.144, 7.732, 7.896], [6.03, 9.548, 5.404], [9.42, 3.087, 6.155], [0.948, 4.583, 7.109], [9.185, 1.55, 6.714], [3.348, 5.159, 8.292], [6.049, 6.736, 10.334], [7.209, 9.273, 7.74], [2.166, 7.961, 6.001], [5.446, 10.097, 14.655], [10.062, 8.71, 9.283], [7.606, 5.056, 12.595], [1.078, 0.036, 7.476], [4.611, 9.432, 7.584], [5.838, 8.989, 8.538], [5.655, 7.423, 8.927], [0.925, 2.862, 18.575], [3.293, 4.664, 20.191], [1.831, 4.628, 24.095], [6.34, 3.296, 18.296], [0.725, 8.081, 20.443], [4.27, 1.119, 24.145], [9.988, 1.101, 18.849], [8.852, 2.832, 18.476], [1.866, 2.881, 22.138], [2.934, 1.158, 16.393], [1.83, 1.128, 24.092], [7.083, 8.122, 24.096], [0.728, 1.109, 20.484], [5.708, 4.622, 22.622], [0.46, 4.624, 22.62], [8.376, 6.371, 23.72], [8.525, 4.595, 20.292], [7.379, 2.906, 20.008], [8.485, 8.176, 20.19], [2.13, 6.366, 19.978], [7.959, 8.565, 14.623], [4.273, 4.621, 24.146], [5.708, 1.12, 22.623], [9.521, 1.124, 24.148], [3.689, 2.862, 18.466], [1.868, 9.872, 22.138], [6.033, 9.762, 18.413], [9.524, 4.623, 24.145], [0.783, 9.84, 18.593], [5.966, 8.185, 20.472], [9.839, 2.876, 22.33], [3.466, 6.386, 18.32], [6.028, 6.392, 18.641], [8.374, 9.871, 23.721], [9.844, 9.876, 22.332], [4.591, 2.871, 22.332], [7.356, 9.876, 20.005], [0.787, 4.636, 20.482], [7.118, 6.373, 22.136], [9.842, 6.373, 22.326], [3.276, 8.083, 20.223], [4.795, 4.667, 18.715], [8.676, 9.957, 18.327], [10.021, 4.643, 18.866], [8.373, 2.873, 23.722], [4.593, 9.87, 22.33], [7.119, 9.867, 22.139], [7.082, 4.625, 24.092], [1.832, 8.121, 24.089], [4.62, 1.029, 18.633], [1.869, 6.37, 22.133], [9.943, 8.083, 18.725], [2.31, 7.608, 15.834], [4.593, 6.37, 22.329], [0.457, 1.126, 22.622], [5.926, 1.181, 20.252], [3.247, 1.052, 20.186], [5.98, 4.577, 20.492], [2.154, 9.809, 20.065], [2.262, 2.879, 20.065], [9.524, 8.121, 24.142], [8.488, 1.102, 20.273], [0.46, 8.122, 22.617], [5.711, 8.12, 22.622], [3.124, 6.37, 23.718], [3.123, 2.872, 23.721], [4.273, 8.12, 24.146], [7.411, 6.371, 20.051], [3.124, 9.869, 23.72], [7.116, 2.871, 22.139], [7.08, 1.121, 24.092], [4.739, 8.045, 18.74], [0.775, 6.356, 18.448], [10.558, 2.496, 14.661], [1.981, 8.81, 12.374], [10.665, 6.321, 15.771], [10.196, 8.273, 16.708], [7.091, 9.987, 16.353], [4.346, 0.93, 15.149], [8.191, 1.455, 15.611], [3.787, 6.382, 15.954], [10.525, 1.038, 16.754], [1.553, 3.063, 16.326], [1.607, 9.657, 16.414], [7.829, 3.688, 16.467], [6.806, 6.547, 14.034], [8.128, 5.613, 15.411], [10.097, 4.372, 16.815], [5.474, 1.196, 16.666], [4.887, 7.786, 16.626], [4.837, 4.976, 16.622], [2.28, 5.14, 15.833], [4.485, 6.38, 14.328], [8.792, 6.322, 18.49], [3.461, 9.793, 18.326]]}, "notes_on_the_results": {"known_limit": "Where our DFT code holds a lanthanide's 4f shell in the core, it uses pslibrary's PAW files with an added f projector. That projector was set by agreement with VASP, so a repeat in VASP isn't wholly independent. "}, "run_times": ["melt and quench of 2 cells with the learned potential PET-MAD, 64 runs (167 atoms): 3,200 to 5,192 s each on 4 vCPUs (AMD EPYC, Intel Xeon).", "r²SCAN relaxation in our DFT code, 128 runs (167 atoms): 168 to 844 s each on 16 vCPUs (AMD EPYC, Intel Xeon).", "HSE06 single point in our DFT code, 4 runs (167 atoms): 476 to 1,114 s each on 16 vCPUs (AMD EPYC, Intel Xeon)."]}